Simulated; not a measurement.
{"formula": "Mg2SiO4", "space_group": "Pnma", "property": "the band gap in the modified Becke–Johnson potential, a semilocal stand-in for a hybrid", "method": {"name": "the mBJ potential, starting from the crystal as relaxed in r²SCAN", "program": "VASP 6.6.1", "run_in": "mBJ", "in_general": "Tran and Blaha's potential (2009) is made for gaps. It is self-consistent on the ground state's structure and magnetic order, without spin–orbit coupling. In our tests against measured gaps, it erred by 0.2 eV without bias for 29 common s–p semiconductors, where r²SCAN was 0.55 too low. mBJ averaged 0.7 too low for wide-gap insulators, 0.4 for empty d shells and 1.3 for copper(I). Open d shells can be far off. VASP gives the potential and its levels, and our own scripts find the band edges.", "caveats": ["The authors of mBJ fitted its two parameters to the measured band gaps of 23 solids, and this crystal may have been among them."]}, "structure": {"cell": {"a": 10.183, "b": 5.974, "c": 4.752}, "sites": [["Mg", "4a", 0, 0, 0], ["Mg", "4c", 0.2233, 0.25, 0.4911], ["Si", "4c", 0.4062, 0.25, 0.9259], ["O", "4c", 0.0535, 0.25, 0.722], ["O", "4c", 0.4084, 0.25, 0.266], ["O", "8d", 0.163, 0.5326, 0.2765]], "relaxed_in": "r²SCAN", "starting_structure": "a measured one from the Crystallography Open Database"}, "values": {"band_gap_in_mBJ_in_eV": 7.41, "excess_of_the_least_direct_gap_over_the_band_gap_in_mBJ_in_eV": 0}, "notes_on_the_results": {"notes": ["Band gap in mBJ, by VASP, on the structure that r²SCAN gave: 7.41 eV, direct, at Γ.", "The potential's strength c, which follows from the cell's mean of |∇ρ|/ρ, is 1.44. Becke and Johnson's own potential has c = 1.", "Band gap in r²SCAN itself, by our DFT code in the ground state: 5.66 eV, direct, at Γ."]}, "run_times": {"this_calculation": ["VASP, mBJ ground state and band-edge search (28 atoms, 36 k-points): 6.5 min on 16 vCPUs (AMD EPYC)."]}}